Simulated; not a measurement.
{"formula": "ZrNiIn", "space_group": "Pmma", "property": "Bader charges", "method": {"name": "r²SCAN, with Bader's analysis of the density", "program": "our DFT code", "known_error": "In our tests on over 100 crystals, our DFT code's and VASP's mean charges of an element differed by 0.01 e in the median, and by about 0.3 e at most, in perchlorates, where our DFT code's match a calculation with all the electrons."}, "notes": ["Sites are numbered by element in the order of the structure's list, and are given only where an element's atoms differ by 0.05 e or more.", "A Bader charge is not an oxidation state: in a salt it's usually smaller, and in an alloy it also counts how the atoms share the space.", "Our own script averages the atoms' charges, and gives any maximum of the density on a bond between two like atoms of a non-metal or metalloid to those atoms.", "Electrons between the atoms, as in an electride, count as an atom's unless the density has a maximum there."], "values": {"mean_charges_e": {"Zr": 1.48, "Ni": -1.15, "In": -0.33}, "charges_of_unlike_sites_e": {"Ni1": -0.81, "Ni2": -1.32}, "mean_basin_volumes_Å3": {"Zr": 15.1, "Ni": 16.9, "In": 21.6}}, "structure": {"cell": {"a": 12.683, "b": 3.449, "c": 7.34}, "sites": [["Zr", "2e", 0.25, 0, 0.1636], ["Zr", "4i", 0.0486, 0, 0.7912], ["Ni", "2e", 0.25, 0, 0.5582], ["Ni", "4j", 0.0905, 0.5, 0.0664], ["In", "2f", 0.25, 0.5, 0.8246], ["In", "4j", 0.1135, 0.5, 0.433]], "relaxed_in": "r²SCAN", "starting_structure": "a calculated one from the Alexandria database"}, "ground_state": {"method": "r²SCAN", "program": "our DFT code", "energy_above_hull_meV_per_atom": 0, "magnetic_order": "none"}, "run_times": {"this_property": ["Our DFT code, r²SCAN single point with Bader charges (18 atoms, 270 k-points): 27 s on 16 vCPUs (AMD EPYC)."]}}